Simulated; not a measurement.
{"formula": "Sr3Au2Al4", "space_group": "C2/m", "property": "plasma frequency and Fermi velocity", "method": {"name": "r²SCAN", "program": "The DFT code and BoltzTraP2 26.3.1", "known_error": "In our tests on 28 metals, its plasma frequencies missed the measured ones by 13% in the median and were mostly too high, most of all in the magnets Fe and FeSn, at 1.7 and 2.6 times the measured."}, "notes": ["BoltzTraP2 interpolated the bands from 5305 irreducible k-points. The sums over the Fermi surface are at 300 K, without spin–orbit coupling. The plasma frequency is Drude's, unscreened. All electrons are taken to have one mean free path λ, which isn't calculated. Correlations that make electrons heavier are left out."], "structure": {"cell": {"a": 11.911, "b": 4.495, "c": 9.087, "beta": 103.32}, "sites": [["Sr", "2a", 0, 0, 0], ["Sr", "4i", 0.3269, 0, 0.3413], ["Au", "4i", 0.3923, 0, 0.7251], ["Al", "4i", 0.0445, 0, 0.3765], ["Al", "4i", 0.2724, 0, 0.9348]], "relaxed_in": "r²SCAN", "starting_structure": "a calculated one from the Alexandria database"}, "values": {"plasma_frequency_eV": 4.04, "rms_fermi_velocity_1e5_m_per_s": 5.74, "resistivity_times_mean_free_path_1e-16_ohm_m2": 18.8, "lowest_plasma_frequency_eV": 3.43, "highest_plasma_frequency_eV": 4.67, "resistivity_times_mean_free_path_along_best_axis_1e-16_ohm_m2": 14.6, "resistivity_times_mean_free_path_along_worst_axis_1e-16_ohm_m2": 25.8}, "ground_state": {"method": "r²SCAN", "program": "dft", "energy_above_hull_meV_per_atom": 55, "magnetic_order": "none"}, "notes_on_the_results": {"notes": ["The plasma frequency is 4.67 eV along b, 3.93 at 5° from c and 3.43 at 5° from the normal to the bc plane, with a root mean square of 4.04. On their own k-mesh, these sums have 0.50 states per eV and atom at the Fermi level.", "The resistivity times λ is 14.6 × 10⁻¹⁶ Ω m² along b, 19.2 at 12° from the normal to the ab plane and 25.8 at 12° from a, with a harmonic mean of 18.8."]}, "run_times": {"this_property": ["r²SCAN single point with band energies, 12 runs (9 atoms, 200 k-points): from 10 s (bands at 112 k-points) to 63 s (bands at 1,768 k-points) on 16 vCPUs, summing to 4.8 min.", "BoltzTraP2, band interpolation and Boltzmann transport, 4 runs (9 atoms, 7 bands): from 5 s (112 irreducible k-points) to 19 s (1,876 irreducible k-points) on 4 vCPUs (Intel Xeon), summing to 42 s.", "BoltzTraP2, band interpolation and Boltzmann transport (9 atoms, 7 bands, 5,305 irreducible k-points): 77 s on 32 vCPUs (AMD EPYC).", "Together these used 2.0 vCPU-hours."]}}